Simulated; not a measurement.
{"material": "amorphous Al₇₅Hf₁₀Zr₁₀La₅ oxide", "nominal_atomic_percent": {"Al": 28.85, "Hf": 3.85, "La": 1.92, "O": 61.54, "Zr": 3.85}, "how_its_cells_were_made": "The learned potential PET-MAD-S 1.6 cooled 6 melts of about 103 atoms (starting temperature 3000 to 3300 K) at 66 to 73 K/ps, with its pressure corrected to DFT's, to 45% of their starting temperature, and then to 300 K in a few ps. VASP, in r²SCAN+rVV10 without spin, then relaxed each glass's atoms and volume at 0 K. Springs kept the hot anions from pairing. So fast a quench leaves more disorder than a real glass has, and the composition may really crystallise or unmix.", "cell": "Number 6 of 6. One cell's values scatter about the glass's.", "atoms_in_the_cell": {"Al": 30, "Hf": 4, "La": 2, "O": 64, "Zr": 4}, "structure": {"method": "A learned potential's quench, last relaxed in r²SCAN+rVV10 by our DFT code.", "cubic_cell_side_angstrom": 10.537, "positions_angstrom": {"Al": [[1.15, 3.81, 7.82], [5.4, 6.76, 10.13], [4.29, 3.04, 7.2], [9.12, 10.27, 10.5], [1.18, 0.75, 8.77], [6.39, 5.08, 7.78], [3.42, 8.09, 1.8], [10.38, 8.59, 7.47], [8.71, 8.06, 2.51], [5.51, 3.91, 10.29], [1.88, 0.37, 0.85], [0.61, 4.46, 0.19], [6.93, 1.3, 0.89], [7.04, 1.75, 6.15], [5.22, 10.5, 5.77], [2.46, 7.98, 9.8], [0.88, 6.31, 2.5], [2.79, 0.52, 5.07], [6.63, 3.01, 3.39], [4.52, 5.12, 2.03], [9.78, 7.61, 10.47], [9.19, 5.64, 8.52], [3.19, 2.73, 9.79], [2.49, 3.26, 1.81], [8.69, 3.99, 4.63], [4.66, 0.58, 2.39], [8.26, 9.65, 4.73], [0.88, 9.16, 3.39], [7.47, 6.55, 5.61], [0.08, 6.22, 5.76]], "Hf": [[4.39, 5.05, 4.9], [2.95, 8.35, 6.24], [5.83, 8.02, 3.67], [1.51, 3.67, 4.63]], "La": [[4.81, 10.29, 9.13], [8.84, 2.53, 9.34]], "O": [[4.8, 8.77, 5.2], [7.51, 6.74, 2.58], [8.24, 3.76, 2.91], [7.44, 9.2, 3.13], [3.78, 7.15, 0.21], [0.69, 5.63, 4.11], [9.85, 6.61, 1.67], [3.2, 8.35, 8.27], [9.19, 9.61, 6.47], [8.53, 1.74, 7.06], [1.46, 1.62, 5.28], [2.69, 0.99, 9.58], [1.62, 5.25, 1.33], [9.45, 0.46, 4.33], [5.49, 4.24, 3.19], [3.06, 4.31, 3.24], [1.0, 2.9, 2.74], [0.98, 7.69, 6.33], [6.27, 1.56, 2.58], [9.56, 3.97, 0.66], [0.15, 4.71, 8.98], [9.86, 8.45, 3.81], [3.08, 1.45, 1.74], [4.34, 6.74, 2.74], [5.35, 5.3, 9.13], [3.99, 3.85, 0.76], [2.63, 9.31, 0.49], [6.23, 8.14, 9.47], [4.28, 0.77, 4.2], [1.96, 9.54, 4.7], [7.21, 3.12, 5.07], [10.01, 2.9, 4.77], [6.92, 0.31, 5.16], [6.97, 3.12, 0.35], [1.76, 7.85, 2.52], [4.87, 2.67, 9.12], [7.67, 0.54, 9.81], [9.16, 8.88, 1.01], [8.88, 5.58, 5.27], [1.65, 3.03, 0.13], [7.47, 8.23, 5.45], [6.91, 6.63, 7.28], [5.38, 1.7, 6.71], [6.15, 9.82, 7.34], [0.82, 10.14, 7.54], [7.97, 4.39, 8.16], [0.77, 4.65, 6.38], [9.52, 6.9, 7.35], [6.04, 6.21, 4.75], [5.96, 5.52, 0.86], [0.78, 0.09, 2.33], [4.57, 9.25, 2.47], [5.36, 0.49, 0.65], [9.26, 8.91, 9.04], [8.74, 1.12, 1.34], [5.34, 4.37, 6.64], [0.25, 0.45, 10.24], [2.81, 3.54, 8.23], [8.59, 6.33, 10.02], [3.33, 6.5, 5.61], [0.82, 7.45, 9.75], [0.47, 2.16, 7.94], [3.52, 10.46, 6.58], [3.27, 3.44, 5.69]], "Zr": [[7.48, 8.54, 7.81], [8.07, 5.23, 1.36], [9.98, 1.65, 2.83], [10.2, 0.95, 6.21]]}}, "density": {"method": "The volume that VASP's r²SCAN+rVV10 gave after the learned potential's quench.", "known_error": "It was 4% from the measured density (root mean square) in 45 oxide glasses and dense films.", "g_per_cm3": 4.53}, "thermal_conductivity": {"method": "Calculated by the harmonic theory of Allen and Feldman, in r²SCAN+rVV10 without spin, by our plane-wave PAW DFT code. That relaxed the cell's atoms again at its volume, to 0.003 eV/Å, and found its force constants by perturbation theory, at 500 eV and Γ. They were interpolated to 4×4×4 wavevectors, with the long-ranged forces of the Born charges. A mode's diffusivity sums its couplings to the others by the heat flux, and we gave that sum's delta function a Gaussian's standard deviation of 1.3 meV, which is four spacings of the lower half of the modes. The modes have Bose–Einstein statistics, and the structure is frozen at every temperature. Anharmonicity, the long free paths of sound waves, any electrons' heat and a film's interfaces are left out.", "known_error": "It usually reads low, and it failed its check on films. For about 55 bulk oxide glasses at room temperature, it gave a median 0.8 of the measured value, and 0.65 to 1.1 for eight in ten. About a quarter of those were measured as diffusivities, which we multiplied by our own heat capacities. For 19 oxide and nitride films the median was 0.8 too, but that range was 0.5 to 1.6, and it predicted the changes between one laboratory's films no better than assuming none. In–Zn and In–Ga–Zn oxides read 0.45 to 0.75, and no oxide of Hf or Zr could be checked. Other temperatures are nearly unchecked, and the cold values can be much lower still, as Si₃N₄'s was at 100 K.", "at_300_k_w_per_m_k": 1.12, "along_x_y_and_z_at_300_k_w_per_m_k": [1.16, 1.11, 1.1], "by_temperature_w_per_m_k": {"100 K": 0.448, "150 K": 0.695, "200 K": 0.884, "250 K": 1.02, "300 K": 1.12, "400 K": 1.26, "500 K": 1.33, "600 K": 1.38}}, "dielectric_response": {"method": "Perturbation theory in r²SCAN+rVV10 by our DFT code, on a shifted 2×2×2 mesh, with the ions' part from the harmonic modes at Γ. One soft mode can dominate that part in a cell.", "known_error": "These weren't themselves checked against measurements. In 356 oxide cells both constants were a median 2% above those of a method in VASP, whose static constant erred by about 25% against measured oxides. That one was 1.6 to 1.8 times too high for five of nine films with much La or Zr, and only 0.4 to 0.6 of the four highest measured constants, those of Nb₂O₅, SrTa₂O₆, LaLuO₃ and a bismuth borate.", "electronic_dielectric_constant": 3.33, "static_dielectric_constant": 12.3, "mean_born_charges_e": {"Al": 2.84, "Hf": 4.68, "La": 4.06, "O": -2.04, "Zr": 4.67}}, "run_times": ["r²SCAN+rVV10 relaxation, perturbation theory with a field and Allen–Feldman sums in our DFT code (104 atoms): 472 s on 16 vCPUs (AMD EPYC)."]}